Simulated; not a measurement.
{"series": "Responses to fields and strains: Al0.67Sc0.33N with 2 X on cation sites and 2 Hf on cation sites, in a cell of 48 formula units, stress-free", "what_changes": "the element X", "about": "These values are gathered from the members' own records, and the series may have further members that aren't given here. A pair of members is compared in the methods that have both. The methods disagree on it if two put it in opposite orders, each by more than any stated margin, and it's otherwise too close to tell if one is within that margin. Signs are counted likewise. A percentage is null where the mean size is within the margin. Agreement between methods doesn't show that they're right.", "quantities": [{"quantity": "the wurtzite phase's static permittivity along c", "methods_and_checks": ["DFT, for one domain at 0 K, from structures that the learned potential PET-MAD proposed. Each functional has its own relaxations. Against measurements, the static permittivity of stress-free cells in r²SCAN+rVV10 had errors of −35 to +15% (9 values) in AlN and its alloys."], "members": [{"member": "Mg", "r²SCAN+rVV10": 13.61, "r²SCAN": 13.52, "PBEsol": 14.81, "LDA": 14.81, "HSE06": 13.44}, {"member": "Ca", "r²SCAN+rVV10": 13.54, "r²SCAN": 13.5, "PBEsol": 14.68, "LDA": 14.59, "HSE06": 13.36}, {"member": "Zn", "r²SCAN+rVV10": 13.86, "r²SCAN": 13.78, "PBEsol": 15.1, "LDA": 15.05, "HSE06": 13.66}], "agreement": {"margin": 0.05, "all methods": {"on_each_member's_sign": {"agree": 3, "disagree": 0}, "on_each_pair's_order": {"agree": 2, "disagree": 0, "too_close_to_tell": 1}}, "r²SCAN against r²SCAN+rVV10": {"on_each_member's_sign": {"agree": 3, "disagree": 0}, "on_each_pair's_order": {"agree": 2, "disagree": 0, "too_close_to_tell": 1}, "mean_difference": -0.07, "mean_absolute_difference_as_percent_of_the_mean_size": 0.5, "mean_absolute_difference_in_changes_between_members_as_percent_of_their_mean_size": 15.6}, "PBEsol against r²SCAN+rVV10": {"on_each_member's_sign": {"agree": 3, "disagree": 0}, "on_each_pair's_order": {"agree": 3, "disagree": 0}, "mean_difference": 1.19, "mean_absolute_difference_as_percent_of_the_mean_size": 8.7, "mean_absolute_difference_in_changes_between_members_as_percent_of_their_mean_size": 31.2}, "LDA against r²SCAN+rVV10": {"on_each_member's_sign": {"agree": 3, "disagree": 0}, "on_each_pair's_order": {"agree": 3, "disagree": 0}, "mean_difference": 1.15, "mean_absolute_difference_as_percent_of_the_mean_size": 8.4, "mean_absolute_difference_in_changes_between_members_as_percent_of_their_mean_size": 46.9}, "HSE06 against r²SCAN+rVV10": {"on_each_member's_sign": {"agree": 3, "disagree": 0}, "on_each_pair's_order": {"agree": 3, "disagree": 0}, "mean_difference": -0.183, "mean_absolute_difference_as_percent_of_the_mean_size": 1.3, "mean_absolute_difference_in_changes_between_members_as_percent_of_their_mean_size": 9.4}}}, {"quantity": "the wurtzite phase's e33, in C/m²", "methods_and_checks": ["DFT, for one domain at 0 K, from structures that the learned potential PET-MAD proposed. Each functional has its own relaxations. Against measurements, the constants e of stress-free cells in r²SCAN+rVV10 had errors of −13 to +24% (14 values) in AlN and its alloys."], "members": [{"member": "Mg", "r²SCAN+rVV10": 2.72, "r²SCAN": 2.58, "PBEsol": 2.96, "LDA": 3.2, "HSE06": 2.72}, {"member": "Ca", "r²SCAN+rVV10": 2.58, "r²SCAN": 2.47, "PBEsol": 2.8, "LDA": 3.0, "HSE06": 2.58}, {"member": "Zn", "r²SCAN+rVV10": 2.7, "r²SCAN": 2.57, "PBEsol": 2.95, "LDA": 3.16, "HSE06": 2.7}], "agreement": {"margin": 0.015, "all methods": {"on_each_member's_sign": {"agree": 3, "disagree": 0}, "on_each_pair's_order": {"agree": 2, "disagree": 0, "too_close_to_tell": 1}}, "r²SCAN against r²SCAN+rVV10": {"on_each_member's_sign": {"agree": 3, "disagree": 0}, "on_each_pair's_order": {"agree": 2, "disagree": 0, "too_close_to_tell": 1}, "mean_difference": -0.127, "mean_absolute_difference_as_percent_of_the_mean_size": 4.8, "mean_absolute_difference_in_changes_between_members_as_percent_of_their_mean_size": 21.4}, "PBEsol against r²SCAN+rVV10": {"on_each_member's_sign": {"agree": 3, "disagree": 0}, "on_each_pair's_order": {"agree": 2, "disagree": 0, "too_close_to_tell": 1}, "mean_difference": 0.237, "mean_absolute_difference_as_percent_of_the_mean_size": 8.9, "mean_absolute_difference_in_changes_between_members_as_percent_of_their_mean_size": 21.4}, "LDA against r²SCAN+rVV10": {"on_each_member's_sign": {"agree": 3, "disagree": 0}, "on_each_pair's_order": {"agree": 3, "disagree": 0}, "mean_difference": 0.453, "mean_absolute_difference_as_percent_of_the_mean_size": 17.0, "mean_absolute_difference_in_changes_between_members_as_percent_of_their_mean_size": 42.9}, "HSE06 against r²SCAN+rVV10": {"on_each_member's_sign": {"agree": 3, "disagree": 0}, "on_each_pair's_order": {"agree": 3, "disagree": 0}, "mean_difference": 0.0, "mean_absolute_difference_as_percent_of_the_mean_size": 0.0, "mean_absolute_difference_in_changes_between_members_as_percent_of_their_mean_size": 0.0}}}, {"quantity": "the wurtzite phase's d33 with its plane clamped, in pm/V", "methods_and_checks": ["DFT, for one domain at 0 K, from structures that the learned potential PET-MAD proposed. Each functional has its own relaxations. Against measurements, the constants d of stress-free cells in r²SCAN+rVV10 had errors of −22 to +28% (9 values) in AlN and its alloys."], "members": [{"member": "Mg", "r²SCAN+rVV10": 14.58, "r²SCAN": 13.45, "PBEsol": 18.54, "LDA": 20.4, "HSE06": 14.62}, {"member": "Ca", "r²SCAN+rVV10": 13.6, "r²SCAN": 12.71, "PBEsol": 16.91, "LDA": 18.2, "HSE06": 13.57}, {"member": "Zn", "r²SCAN+rVV10": 14.15, "r²SCAN": 13.06, "PBEsol": 17.89, "LDA": 19.36, "HSE06": 14.19}], "agreement": {"margin": 0.05, "all methods": {"on_each_member's_sign": {"agree": 3, "disagree": 0}, "on_each_pair's_order": {"agree": 3, "disagree": 0}}, "r²SCAN against r²SCAN+rVV10": {"on_each_member's_sign": {"agree": 3, "disagree": 0}, "on_each_pair's_order": {"agree": 3, "disagree": 0}, "mean_difference": -1.04, "mean_absolute_difference_as_percent_of_the_mean_size": 7.3, "mean_absolute_difference_in_changes_between_members_as_percent_of_their_mean_size": 24.5}, "PBEsol against r²SCAN+rVV10": {"on_each_member's_sign": {"agree": 3, "disagree": 0}, "on_each_pair's_order": {"agree": 3, "disagree": 0}, "mean_difference": 3.67, "mean_absolute_difference_as_percent_of_the_mean_size": 26.0, "mean_absolute_difference_in_changes_between_members_as_percent_of_their_mean_size": 66.3}, "LDA against r²SCAN+rVV10": {"on_each_member's_sign": {"agree": 3, "disagree": 0}, "on_each_pair's_order": {"agree": 3, "disagree": 0}, "mean_difference": 5.21, "mean_absolute_difference_as_percent_of_the_mean_size": 36.9, "mean_absolute_difference_in_changes_between_members_as_percent_of_their_mean_size": 124.5}, "HSE06 against r²SCAN+rVV10": {"on_each_member's_sign": {"agree": 3, "disagree": 0}, "on_each_pair's_order": {"agree": 3, "disagree": 0}, "mean_difference": 0.0167, "mean_absolute_difference_as_percent_of_the_mean_size": 0.3, "mean_absolute_difference_in_changes_between_members_as_percent_of_their_mean_size": 7.1}}}, {"quantity": "the wurtzite phase's thickness coupling kt², in %", "methods_and_checks": ["DFT, for one domain at 0 K, from structures that the learned potential PET-MAD proposed. Each functional has its own relaxations. Against measurements, the coupling of stress-free cells in r²SCAN+rVV10 had errors of −4 to +94% (7 values) in AlN and its alloys."], "members": [{"member": "Mg", "r²SCAN+rVV10": 24.7, "r²SCAN": 22.5, "PBEsol": 29.5, "LDA": 33.2, "HSE06": 25.0}, {"member": "Ca", "r²SCAN+rVV10": 22.7, "r²SCAN": 20.8, "PBEsol": 26.7, "LDA": 29.7, "HSE06": 22.8}, {"member": "Zn", "r²SCAN+rVV10": 23.8, "r²SCAN": 21.6, "PBEsol": 28.3, "LDA": 31.5, "HSE06": 24.1}], "agreement": {"margin": 0.15, "all methods": {"on_each_member's_sign": {"agree": 3, "disagree": 0}, "on_each_pair's_order": {"agree": 3, "disagree": 0}}, "r²SCAN against r²SCAN+rVV10": {"on_each_member's_sign": {"agree": 3, "disagree": 0}, "on_each_pair's_order": {"agree": 3, "disagree": 0}, "mean_difference": -2.1, "mean_absolute_difference_as_percent_of_the_mean_size": 8.8, "mean_absolute_difference_in_changes_between_members_as_percent_of_their_mean_size": 15.0}, "PBEsol against r²SCAN+rVV10": {"on_each_member's_sign": {"agree": 3, "disagree": 0}, "on_each_pair's_order": {"agree": 3, "disagree": 0}, "mean_difference": 4.43, "mean_absolute_difference_as_percent_of_the_mean_size": 18.7, "mean_absolute_difference_in_changes_between_members_as_percent_of_their_mean_size": 40.0}, "LDA against r²SCAN+rVV10": {"on_each_member's_sign": {"agree": 3, "disagree": 0}, "on_each_pair's_order": {"agree": 3, "disagree": 0}, "mean_difference": 7.73, "mean_absolute_difference_as_percent_of_the_mean_size": 32.6, "mean_absolute_difference_in_changes_between_members_as_percent_of_their_mean_size": 75.0}, "HSE06 against r²SCAN+rVV10": {"on_each_member's_sign": {"agree": 3, "disagree": 0}, "on_each_pair's_order": {"agree": 3, "disagree": 0}, "mean_difference": 0.233, "mean_absolute_difference_as_percent_of_the_mean_size": 1.0, "mean_absolute_difference_in_changes_between_members_as_percent_of_their_mean_size": 10.0}}}, {"quantity": "the wurtzite phase's C33, in GPa", "methods_and_checks": ["DFT, for one domain at 0 K, from structures that the learned potential PET-MAD proposed. Each functional has its own relaxations. Against measurements, the stiffness of stress-free cells in r²SCAN+rVV10 had errors of −16 to +14% (19 values) in AlN and its alloys."], "members": [{"member": "Mg", "r²SCAN+rVV10": 186.0, "r²SCAN": 192.0, "PBEsol": 160.0, "LDA": 157.0, "HSE06": 186.0}, {"member": "Ca", "r²SCAN+rVV10": 190.0, "r²SCAN": 194.0, "PBEsol": 165.0, "LDA": 165.0, "HSE06": 190.0}, {"member": "Zn", "r²SCAN+rVV10": 191.0, "r²SCAN": 197.0, "PBEsol": 165.0, "LDA": 163.0, "HSE06": 190.0}], "agreement": {"margin": 1.5, "all methods": {"on_each_member's_sign": {"agree": 3, "disagree": 0}, "on_each_pair's_order": {"agree": 2, "disagree": 1}}, "r²SCAN against r²SCAN+rVV10": {"on_each_member's_sign": {"agree": 3, "disagree": 0}, "on_each_pair's_order": {"agree": 2, "disagree": 0, "too_close_to_tell": 1}, "mean_difference": 5.33, "mean_absolute_difference_as_percent_of_the_mean_size": 2.8, "mean_absolute_difference_in_changes_between_members_as_percent_of_their_mean_size": 40.0}, "PBEsol against r²SCAN+rVV10": {"on_each_member's_sign": {"agree": 3, "disagree": 0}, "on_each_pair's_order": {"agree": 2, "disagree": 0, "too_close_to_tell": 1}, "mean_difference": -25.7, "mean_absolute_difference_as_percent_of_the_mean_size": 13.6, "mean_absolute_difference_in_changes_between_members_as_percent_of_their_mean_size": 20.0}, "LDA against r²SCAN+rVV10": {"on_each_member's_sign": {"agree": 3, "disagree": 0}, "on_each_pair's_order": {"agree": 2, "disagree": 0, "too_close_to_tell": 1}, "mean_difference": -27.3, "mean_absolute_difference_as_percent_of_the_mean_size": 14.5, "mean_absolute_difference_in_changes_between_members_as_percent_of_their_mean_size": 80.0}, "HSE06 against r²SCAN+rVV10": {"on_each_member's_sign": {"agree": 3, "disagree": 0}, "on_each_pair's_order": {"agree": 2, "disagree": 0, "too_close_to_tell": 1}, "mean_difference": -0.333, "mean_absolute_difference_as_percent_of_the_mean_size": 0.2, "mean_absolute_difference_in_changes_between_members_as_percent_of_their_mean_size": 20.0}}}]}